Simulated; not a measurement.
{"formula": "Sc2AuZn2", "space_group": "I4mm", "property": "optical response and colour of a metal", "method": {"name": "r²SCAN", "program": "dft", "known_error": "In our tests on 21 metals, its reflectance near 633 nm missed the measured one by 4 percentage points in the median, but by 19 to 28 in copper, TiN and AuAl₂, and in an earlier test by 38 in VN."}, "notes": ["The spectrum is that of independent particles, without local fields or spin–orbit coupling. The free electrons' damping isn't calculated, but taken as 0.1 eV. The transitions between bands are smeared by 0.1 eV, and their lifetimes, which would smooth peaks and dips, are left out.", "A reflectance is a flat surface's at normal incidence, and the colour is that of its mirror reflection in daylight. They and ε are means over polarisations. The film is free-standing and has that mean ε, and the sunlight is AM1.5G. The sphere is far smaller than the wavelength, and a value for a range is a mean over photon energy. The dip is the lowest clear local minimum from 390 to 750 nm, and its place is only rough.", "r²SCAN puts the filled d bands of Au too high, so any transitions from them begin too low, in a true metal by some tenths of an eV.", "The lowest plasmon is taken as the first energy at which ε₁ rises through zero with an ε₂ under 2, or under 5 if that zero is sharp. The strongest peak of energy loss can lie far higher. Over 8 eV ε₁ often grazes zero, so the plasmon can be many eV wide, and another zero could have counted. Its energy hasn't been tested against measurement."], "values": {"unscreened_plasma_energy_of_free_electrons_eV": 2.84, "least_unscreened_plasma_energy_over_polarisations_eV": 1.59, "polarisation_of_plasmon_and_onset": "across c", "lowest_plasmon_eV": 12.5, "interband_onset_eV": null, "reflectance_percent": {"450 nm": 53, "550 nm": 55, "633 nm": 60, "650 nm": 61}, "permittivity_at_633_nm": {"ε1": -3.6, "ε2": 25}, "dip_in_reflectance": {"wavelength_nm": 440, "reflectance_percent": 53}, "interband_ε2": {"0.5 eV": 24, "0.75 eV": 27, "1 eV": 28, "1.25 eV": 31, "1.5 eV": 32, "2 eV": 23, "3 eV": 16, "5 eV": 7.5}, "plasmonic_quality_−ε1/ε2_at_633_nm": 0.15, "colour_CIELAB": {"L*": 79, "a*": 1, "b*": 3, "C*": 3}, "sunlight_absorbed_by_an_opaque_piece_percent": 43, "daylight_through_a_10_nm_film_percent": 21, "width_of_hyperbolic_range_eV": 0.03, "absorption_of_a_small_sphere_in_water_um2_per_um3": {"400 to 700 nm": 14, "700 to 1350 nm": 3.6}, "mean_interband_ε2_from_800_to_2500_nm": 29}, "structure": {"cell": {"a": 3.371, "c": 15.694}, "sites": [["Sc", "2a", 0, 0, 0], ["Sc", "2a", 0, 0, 0.2064], ["Au", "2a", 0, 0, 0.3992], ["Zn", "2a", 0, 0, 0.6043], ["Zn", "2a", 0, 0, 0.8092]], "relaxed_in": "r²SCAN", "starting_structure": "a calculated one from the Alexandria database"}, "ground_state": {"method": "r²SCAN", "program": "dft", "energy_above_hull_meV_per_atom": 46, "magnetic_order": "none"}, "notes_on_the_results": {"notes": ["The free electrons' plasma energy is 2.84 eV (3.3 across c and 1.6 along c). The plasmon is given for light polarised across c, where the crystal conducts best. That polarisation's ε₁ first rises through zero at 0.64 eV, but with an ε₂ of 23 that is too damped to count as a plasmon. The lowest zero that is sharp, or has little loss, is the plasmon at 12.50 eV.", "Up to 8 eV, the mean ε₂ of the transitions between bands has local peaks of 33 at 1.4 eV and 8.7 at 6.1 eV. For light polarised across c, the ε₂ of the transitions between bands is already over 1 at 0.3 eV, the lowest energy that is looked at, so no onset is given. A clear window, in which it stays under 1 just above the plasmon, is looked for only where the plasmon lies under 5 eV.", "At 633 nm, depending on the polarisation, it reflects 58% across c and 64% along c, a contrast of 5 points by the unrounded values.", "The absorption of a small sphere of it in water has no strong, clear peak between 0.5 and 5 eV, but rises to 56 μm² per μm³ by 5 eV. The sphere's plasmon needs ε₁ near −3.5 and a small ε₂.", "From 4.81 eV to 5.84 eV, ε₁ is negative for one polarisation and positive for another, and that is the widest of several such stretches. But to count as hyperbolic it has to be larger in size than ε₂ in both, and no such range is 0.05 eV wide. Within that stretch it comes nearest at 5.24 eV, where ε is −1.5 + 6.9i across c and 2.9 + 7.5i along c."]}, "run_times": {"this_property": ["r²SCAN single point with independent-particle optics (5 atoms, 675 k-points, 70 bands, k·p interpolation between the k-points): 52 s on 4 vCPUs (AMD EPYC)."]}}